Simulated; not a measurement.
{"property": "XPS core-level shifts at a defect", "host": "zinc-blende GaSb", "formula": "GaSb", "space_group": "F-43m", "defect": "an interstitial H next to an interstitial H", "symbol": "H_i–H_i(0)", "charge": 0, "series": ["Core-level shifts of the host's atoms around an interstitial guest next to an interstitial H in zinc-blende GaSb"], "method": "Every value is calculated by DFT, and not measured, in the plane-wave PAW program VASP 6.6.1. The cell has 216 sites, on a lattice from r²SCAN in our DFT code, with one mean-value k-point, a cutoff of 410 eV, a finer grid for the density than usual and the PAW files Ga_GW, H and Sb_d_GW. The Ga that gets a hole has Ga_d_GW instead, whose d shell is in the valence, both with the hole and without, but not in the relaxation or the table of atoms. The start is the lowest state of this charge in an earlier search of many sites, shapes and spins, in r²SCAN and HSE06, and in further HSE06 relaxations that bettered it. Its relaxation is in the meta-GGA r²SCAN, as a closed shell. That state's bonds, charges and core levels are used to choose at most three atoms, within 5.5 Å of the defect. On that structure, r²SCAN, the screened hybrid HSE06 and the GGA PBEsol give each one's binding energy as the difference of two total energies (ΔSCF), without and with a whole core hole. Its electron leaves the cell, the valence electrons relax, and the atoms and the other core electrons are held. The hole has no spin, and there is no spin–orbit coupling. Such an energy holds a constant of the PAW file, so only its shift is given, from a reference in the same supercell. Our own code aligns each cell with the perfect one by its far atoms' core levels, and takes out the potential of a charged defect's images, as Kumagai and Oba's point charges (Phys. Rev. B 89, 195205) in the crystal's calculated static permittivity. Bader charges are from critic2, with the smooth valence density summed in the whole density's basins, so they can differ from all-electron ones. The warm-ups start from neutral atoms' density, which in a charged cell draws a harmless warning from VASP's mixer (BRMIX).", "definitions": "A positive shift is to a higher binding energy. It's that between two peaks of one sample, with one Fermi level, in the limit of few defects. A defect that moves the Fermi level also moves all the peaks together, which isn't counted. A charged defect's own potential is counted, with no screening by free carriers or by a nearby defect of the other sign. The initial-state part is from the Kohn–Sham core level in the ground state, and the screening part is the rest, which is negative where the electrons screen the hole better than at the reference. The final state is the one that an SCF with a closed shell reached, and there are no satellites, widths or intensities. Few atoms lie beside a dilute defect, so a shift doesn't show that its peak could be seen. A small v is a vacancy.", "lab_check": "This method missed its lab check, whose mark was a mean miss of 25%. On 36 shifts of a host's atom with one or two known bonds changed, r²SCAN's mean miss was 0.63 eV, or 56% of the measured shifts' mean size (59% in HSE06 and 52% in PBEsol). Of the 34 that were measured at 0.3 eV or more, it gave 33 the right sign and 1 almost no shift, but it gave the smaller shift of Si–H in silicon the wrong sign. All are lines of O, C, Si, Ge or As, so no metal's line was checked, and none was measured at a lone defect in a bulk crystal. They are of the same bond at a surface, at an interface or in a film, where its strain, screening and charge differ. Our shift was too large in 13 of the 14 where our defect was charged (mostly O–H), and too small in 15 of the 22 where it was neutral. On 6 shifts between two forms of a guest, mostly in heavily doped or implanted samples, r²SCAN's mean miss was 2.55 eV (89%), with every sign right. Most of that miss is from two shifts in SiO₂ between forms of opposite charge, which it made about 2.5 times too large.", "known_error": "In our tests in r²SCAN, a cell about twice as large moved 35 shifts at 16 charged defects by a mean 0.02 eV (1.5% of their mean size) and at most 0.08, and 12 shifts at 6 neutral ones by a mean 0.04 eV (6%) and at most 0.15, at a deep defect in silicon. A cutoff of 600 eV with harder PAW files for the light elements moved 20 shifts by a mean 0.01 eV (0.7%). Like atoms' core levels in the perfect cells differ by up to 0.04 eV, and mostly by under 0.01, so a shift of under 0.1 eV means little. Searching 61 defects again, with three times the random moves, found a lower state at 7 of their 183 stable charges (4%).", "notes": ["H has no core level.", "With one k-point, atoms that should be alike beside a deep defect in silicon can differ in their places and shifts, and the most shifted of them is the one given. This host's narrow gap probably gives it the same error."], "lines": [{"line": "Sb 3d", "atom": "Sb9", "which": "of the Sb at and around the defect, the one with the largest initial-state shift, which is on or near a site of its own, 3.1 Å from the nearest part of the defect", "neighbours_in_r²SCAN": "4 Ga at 2.65 to 2.68 Å", "Bader_charge_in_r²SCAN_e": -0.3, "against": "the line of Sb in the perfect crystal", "shift_eV": {"r²SCAN": -0.03, "HSE06": -0.03, "PBEsol": -0.02}, "agreement_between_methods": "The three methods agree that it's within 0.1 eV of zero. They span 0.01 eV.", "parts_in_r²SCAN_eV": {"initial_state": -0.02, "screening": -0.01}, "alignment_and_images_included_in_r²SCAN_eV": 0.01, "reference_sites_in_r²SCAN": [{"neighbours": "4 Ga at 2.65 to 2.66 Å", "Bader_charge_e": -0.31}]}, {"line": "Ga 2p", "atom": "Ga6", "which": "of the Ga at and around the defect, the one with the largest initial-state shift, which is on or near a site of its own, 2.5 Å from the nearest part of the defect", "neighbours_in_r²SCAN": "4 Sb at 2.65 to 2.68 Å", "Bader_charge_in_r²SCAN_e": 0.34, "against": "the line of Ga in the perfect crystal", "shift_eV": {"r²SCAN": 0.0, "HSE06": 0.0, "PBEsol": -0.01}, "agreement_between_methods": "The three methods agree that it's within 0.1 eV of zero. They span 0.01 eV.", "parts_in_r²SCAN_eV": {"initial_state": 0.0, "screening": 0.0}, "alignment_and_images_included_in_r²SCAN_eV": 0.01, "reference_sites_in_r²SCAN": [{"neighbours": "4 Sb at 2.65 Å", "Bader_charge_e": 0.31}]}], "structure_in_r²SCAN": {"shape": "One H lies between the sites, with 1 H at 0.75 Å, 3 Ga at 2.50 to 2.87 Å and 1 Sb at 2.71 Å. One H lies between the sites, with 1 H at 0.75 Å, 4 Ga at 2.46 to 2.92 Å and 1 Sb at 2.71 Å. Those two atoms are 0.75 Å apart.", "largest_force_eV_per_Å": 0.02, "triplet_above_the_closed_shell_at_this_structure_and_k_point_eV": 0.86, "nearest_and_most_shifted_atoms": {"columns": "atom, x, y and z (Å from the defect's middle), Bader charge (e), and initial-state shift (eV; Ga 2p and Sb 3d) from its own site in the perfect crystal, or for one of the defect's own atoms from its reference. The initial-state shifts of Ga are rough here, with the d shell frozen, which has moved them by up to 0.6 eV, or more than their size", "rows": ["H1 0.370 0.043 -0.044 -0.06 –", "H2 -0.370 -0.043 0.044 -0.05 –", "Ga3 -1.554 -1.568 1.568 +0.33 +0.02", "Ga4 1.549 -1.566 -1.552 +0.33 +0.02", "Ga5 1.549 1.552 1.566 +0.33 +0.03", "Ga6 -1.551 1.552 -1.552 +0.34 +0.03", "Sb7 3.079 -0.006 0.006 -0.31 +0.01", "Sb8 -3.082 -0.007 0.006 -0.31 +0.00", "Sb9 -0.002 -0.006 -3.077 -0.30 -0.02", "Sb10 -0.002 3.077 0.006 -0.30 -0.02", "Sb11 -0.002 -0.007 3.087 -0.30 -0.02", "Sb12 -0.002 -3.088 0.006 -0.30 -0.02", "Ga13 4.602 1.530 -1.530 +0.31 +0.01", "Ga14 -4.604 1.530 1.543 +0.31 +0.01", "Ga15 -4.604 -1.544 -1.530 +0.31 +0.01", "Ga16 4.602 -1.544 1.544 +0.31 +0.01"]}, "primitive_cell_Å": ["3.0663 -3.0663 0.0000", "-3.0662 0.0000 -3.0659", "3.0663 3.0663 0.0000"], "supercell_matrix": [[3, 6, 3], [3, 0, 3], [3, 0, -3]], "nearest_image_Å": 18.4}, "run_times": ["r²SCAN relaxation in VASP, with core levels and a triplet's single point (218 atoms): 4,860 s on 16 vCPUs (Intel Xeon).", "r²SCAN relaxation of the perfect cell in VASP, with core levels (216 atoms): 5,455 s on 16 vCPUs (Intel Xeon).", "r²SCAN single points without a core hole and with each, in VASP, from a semilocal warm-up, 4 runs (216 to 218 atoms): 3,324 to 7,234 s each on 16 vCPUs (AMD EPYC).", "HSE06 single point without a core hole, in VASP, from a semilocal warm-up, 4 runs (216 to 218 atoms): 12,891 to 17,369 s each on 16 vCPUs (AMD EPYC, Intel Xeon).", "HSE06 single point with a core hole, in VASP, from a semilocal warm-up, 4 runs (216 to 218 atoms): 14,664 to 24,339 s each on 16 vCPUs (AMD EPYC, Intel Xeon).", "PBEsol single points without a core hole and with each, in VASP, from a semilocal warm-up, 4 runs (216 to 218 atoms): 2,411 to 6,227 s each on 16 vCPUs (AMD EPYC).", "PBEsol single point without a core hole, in VASP, from a semilocal warm-up (216 atoms): 2,911 s on 16 vCPUs (AMD EPYC).", "r²SCAN single point in VASP, and its Bader charges in critic2, 2 runs (216 to 218 atoms): 2,762 to 4,642 s each on 16 vCPUs (AMD EPYC)."]}